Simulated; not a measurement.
{"formula": "Ga2Al2GeO8", "space_group": "C2/m", "property": "Bader charges", "method": {"name": "r²SCAN, with Bader's analysis of the density", "program": "our DFT code", "known_error": "In our tests on over 100 crystals, our DFT code's and VASP's mean charges of an element differed by 0.01 e in the median, and by about 0.3 e at most, in perchlorates, where our DFT code's match a calculation with all the electrons."}, "notes": ["Sites are numbered by element in the order of the structure's list, and are given only where an element's atoms differ by 0.05 e or more.", "A Bader charge is not an oxidation state: in a salt it's usually smaller, and in an alloy it also counts how the atoms share the space.", "Our own script averages the atoms' charges, and gives any maximum of the density on a bond between two like atoms of a non-metal or metalloid to those atoms.", "The remaining notes are on the crystal's structure and ground state.", "The gap in r²SCAN is typically 20 to 30% too narrow, by our tests."], "caution": "The crystal's structure or ground state is in some doubt; see the notes after the results.", "structure": {"cell": {"a": 12.064, "b": 2.965, "c": 9.266, "beta": 124.79}, "sites": [["Ga", "4i", 0.237, 0, 0.6386], ["Al", "4i", 0.4648, 0, 0.285], ["Ge", "2a", 0, 0, 0], ["O", "4i", 0.1021, 0, 0.6945], ["O", "4i", 0.1658, 0, 0.2123], ["O", "4i", 0.3583, 0, 0.5413], ["O", "4i", 0.4462, 0, 0.0819]], "relaxed_in": "r²SCAN", "starting_structure": "a calculated one from the Open Quantum Materials Database"}, "values": {"mean_charges_e": {"Ga": 2.03, "Al": 2.57, "Ge": 2.57, "O": -1.47}, "charges_of_unlike_sites_e": {"O1": -1.62, "O2": -1.32, "O3": -1.48, "O4": -1.46}, "mean_basin_volumes_Å3": {"Ga": 6.9, "Al": 3.5, "Ge": 6.2, "O": 13.6}}, "ground_state": {"method": "r²SCAN", "program": "our DFT code", "energy_above_hull_meV_per_atom": 23, "magnetic_order": "none"}, "notes_on_the_results": {"notes": ["The remaining notes are on the crystal's structure and ground state.", "Another structure of this formula, one from OQMD in space group C2/m too but with its atoms arranged differently, lies 18 meV per atom below the crystal."]}, "run_times": {"this_property": ["Our DFT code, r²SCAN single point with Bader charges (13 atoms, 300 k-points): 21 s on 4 vCPUs (AMD EPYC)."]}}